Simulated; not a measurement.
{"formula": "Ti6FeZn", "space_group": "I4/mmm", "property": "Bader charges", "method": {"name": "r²SCAN, with Bader's analysis of the density", "program": "our DFT code", "known_error": "In our tests on over 100 crystals, our DFT code's and VASP's mean charges of an element differed by 0.01 e in the median, and by about 0.3 e at most, in perchlorates, where our DFT code's match a calculation with all the electrons."}, "notes": ["Sites are numbered by element in the order of the structure's list, and are given only where an element's atoms differ by 0.05 e or more.", "A Bader charge is not an oxidation state: in a salt it's usually smaller, and in an alloy it also counts how the atoms share the space.", "Our own script averages the atoms' charges, and gives any maximum of the density on a bond between two like atoms of a non-metal or metalloid to those atoms.", "Electrons between the atoms, as in an electride, count as an atom's unless the density has a maximum there.", "The remaining notes are on the crystal's structure and ground state.", "r²SCAN puts the magnetic metals Cr, Fe and Co too low in energy beside many of their compounds, so one that has been made can seem unstable, most of all where that element is among its competing phases.", "r²SCAN can give a metal moments that are too large, or that the real one lacks, and can choose the wrong order."], "caution": "The crystal's structure or ground state is in some doubt; see the notes after the results.", "values": {"mean_charges_e": {"Ti": 0.44, "Fe": -1.43, "Zn": -1.19}, "charges_of_unlike_sites_e": {"Ti1": 0.24, "Ti2": 0.54}, "mean_basin_volumes_Å3": {"Ti": 14.9, "Fe": 19.3, "Zn": 18.2}}, "structure": {"cell": {"a": 4.233, "c": 14.137}, "sites": [["Ti", "4e", 0, 0, 0.249], ["Ti", "8g", 0, 0.5, 0.1135], ["Fe", "2a", 0, 0, 0], ["Zn", "2b", 0, 0, 0.5]], "relaxed_in": "r²SCAN", "starting_structure": "a calculated one from the Alexandria database"}, "ground_state": {"method": "r²SCAN", "program": "our DFT code", "energy_above_hull_meV_per_atom": 71, "magnetic_order": "ferrimagnetic", "kind_of_order_is_decided_in_this_method": false}, "notes_on_the_results": {"notes": ["The remaining notes are on the crystal's structure and ground state.", "The magnetic order is undecided, since the lowest states are too close to rank with confidence."]}, "run_times": {"this_property": ["Our DFT code, r²SCAN single point with Bader charges (8 atoms, 784 k-points, spin-polarised): 2.0 min on 4 vCPUs (Intel Xeon)."]}}